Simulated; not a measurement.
{"series": "Monolayers with Ru on the site of a cation beside H as an adatom", "what_changes": "the host", "about": "These values are gathered from the members' own records, and the series may have further members that aren't given here. A pair of members is compared in the methods that have both. The methods disagree on it if two put it in opposite orders, each by more than any stated margin, and it's otherwise too close to tell if one is within that margin. Signs are counted likewise. A percentage is null where the mean size is within the margin. Agreement between methods doesn't show that they're right.", "quantities": [{"quantity": "the neutral defect's formation energy, with every element from its own phase, in eV", "methods_and_checks": ["Plane-wave DFT, of single defects or pairs in free-standing monolayers, in cells of 72 to 252 sites at Γ, with no spin–orbit coupling. Each charge's lowest shape and spin was searched for, and charged cells are corrected to a lone defect. HSE06, r²SCAN+rVV10 and rev-vdW-DF2 are relaxed on their own lattices. The screened hybrid, whose exact exchange follows the sheet's screening, is a single point on HSE06's structure. X_Y is X on a site of Y, v a vacancy, ad an adatom and i an interstitial. The levels missed their lab check, by about 15% of the gap against 12 that were measured on substrates, and ordered those no better than chance. HSE06's type of doping was right in 24 of 26 cases. No formation energy was checked against a measurement."], "members": [{"member": "Ru_Mo–H_ad in MoS₂", "note": "Its reservoir is a metal that HSE06 suits poorly.", "HSE06": 3.06, "r²SCAN+rVV10": 3.21, "rev-vdW-DF2": 3.23}, {"member": "Ru_W–H_ad in WS₂", "note": "Its reservoir is a metal that HSE06 suits poorly.", "HSE06": 2.96, "r²SCAN+rVV10": 3.1, "rev-vdW-DF2": 3.12}, {"member": "Ru_W–H_ad in WSe₂", "note": "Its reservoir is a metal that HSE06 suits poorly. At the charge 0 the same atoms were 0.1 eV lower as another defect, in HSE06, which isn't counted.", "HSE06": 2.48, "r²SCAN+rVV10": 2.63, "rev-vdW-DF2": 2.64}, {"member": "Ru_Mo–H_ad in MoSe₂", "note": "Its reservoir is a metal that HSE06 suits poorly. At the charge 0 the same atoms were 0.1 eV lower as another defect, in HSE06, which isn't counted.", "HSE06": 2.76, "r²SCAN+rVV10": 2.95, "rev-vdW-DF2": 2.93}, {"member": "Ru_Mo–H_ad in MoTe₂", "note": "Its reservoir is a metal that HSE06 suits poorly. At the charge 0 the same atoms were 0.9 eV lower as another defect, in HSE06, which isn't counted.", "HSE06": 1.9, "r²SCAN+rVV10": 2.13, "rev-vdW-DF2": 2.15}, {"member": "Ru_Pt–H_ad in PtSe₂", "note": "Its reservoir is a metal that HSE06 suits poorly. At the charge 0, r²SCAN+rVV10 has another shape or spin than HSE06, and rev-vdW-DF2 starts from that.", "HSE06": 1.16, "r²SCAN+rVV10": 1.37, "rev-vdW-DF2": 1.4}], "agreement": {"margin": 0.1, "all methods": {"on_each_member's_sign": {"agree": 6, "disagree": 0}, "on_each_pair's_order": {"agree": 14, "disagree": 0, "too_close_to_tell": 1}}, "r²SCAN+rVV10 against HSE06": {"on_each_member's_sign": {"agree": 6, "disagree": 0}, "on_each_pair's_order": {"agree": 14, "disagree": 0, "too_close_to_tell": 1}, "mean_difference": 0.178, "mean_absolute_difference_as_percent_of_the_mean_size": 7.5, "mean_absolute_difference_in_changes_between_members_as_percent_of_their_mean_size": 5.2}, "rev-vdW-DF2 against HSE06": {"on_each_member's_sign": {"agree": 6, "disagree": 0}, "on_each_pair's_order": {"agree": 14, "disagree": 0, "too_close_to_tell": 1}, "mean_difference": 0.192, "mean_absolute_difference_as_percent_of_the_mean_size": 8.0, "mean_absolute_difference_in_changes_between_members_as_percent_of_their_mean_size": 5.3}}}, {"quantity": "the (+1/0) level, in eV above the middle of each method's own gap", "methods_and_checks": ["Plane-wave DFT, of single defects or pairs in free-standing monolayers, in cells of 72 to 252 sites at Γ, with no spin–orbit coupling. Each charge's lowest shape and spin was searched for, and charged cells are corrected to a lone defect. HSE06, r²SCAN+rVV10 and rev-vdW-DF2 are relaxed on their own lattices. The screened hybrid, whose exact exchange follows the sheet's screening, is a single point on HSE06's structure. X_Y is X on a site of Y, v a vacancy, ad an adatom and i an interstitial. The levels missed their lab check, by about 15% of the gap against 12 that were measured on substrates, and ordered those no better than chance. HSE06's type of doping was right in 24 of 26 cases. No formation energy was checked against a measurement."], "members": [{"member": "Ru_Mo–H_ad in MoS₂", "note": "HSE06's gap is 2.22 eV.", "HSE06": -0.06, "screened hybrid": -0.01, "r²SCAN+rVV10": -0.05, "rev-vdW-DF2": -0.01}, {"member": "Ru_W–H_ad in WS₂", "note": "HSE06's gap is 2.36 eV.", "HSE06": -0.2, "screened hybrid": -0.17, "r²SCAN+rVV10": -0.17, "rev-vdW-DF2": -0.15}, {"member": "Ru_W–H_ad in WSe₂", "note": "HSE06's gap is 2.08 eV. At the charge +1 the same atoms were 0.4 eV lower as another defect, in r²SCAN+rVV10's rough search, which isn't counted. At the charge 0 the same atoms were 0.1 eV lower as another defect, in HSE06, which isn't counted.", "HSE06": -0.28, "screened hybrid": -0.24, "r²SCAN+rVV10": -0.23, "rev-vdW-DF2": -0.2}, {"member": "Ru_Mo–H_ad in MoSe₂", "note": "HSE06's gap is 1.98 eV. At the charge 0 the same atoms were 0.1 eV lower as another defect, in HSE06, which isn't counted.", "HSE06": -0.16, "screened hybrid": -0.1, "r²SCAN+rVV10": -0.12, "rev-vdW-DF2": -0.08}, {"member": "Ru_Mo–H_ad in MoTe₂", "note": "HSE06's gap is 1.57 eV. At the charge +1 the same atoms were 0.3 eV lower as another defect, in r²SCAN+rVV10's rough search, which isn't counted. At the charge 0 the same atoms were 0.9 eV lower as another defect, in HSE06, which isn't counted.", "HSE06": -0.22, "screened hybrid": -0.14, "r²SCAN+rVV10": -0.16, "rev-vdW-DF2": -0.09}, {"member": "Ru_Pt–H_ad in PtSe₂", "note": "HSE06's gap is 1.98 eV. At the charge +1, r²SCAN+rVV10 has another shape or spin than HSE06, and rev-vdW-DF2 starts from that. At the charge 0, r²SCAN+rVV10 has another shape or spin than HSE06, and rev-vdW-DF2 starts from that.", "HSE06": -0.89, "screened hybrid": -0.72, "r²SCAN+rVV10": -0.73, "rev-vdW-DF2": -0.82}], "agreement": {"margin": 0.1, "all methods": {"on_each_member's_sign": {"agree": 3, "disagree": 0, "too_close_to_tell": 3}, "on_each_pair's_order": {"agree": 8, "disagree": 0, "too_close_to_tell": 7}}, "screened hybrid against HSE06": {"on_each_member's_sign": {"agree": 4, "disagree": 0, "too_close_to_tell": 2}, "on_each_pair's_order": {"agree": 9, "disagree": 0, "too_close_to_tell": 6}, "mean_difference": 0.0717, "mean_absolute_difference_as_percent_of_the_mean_size": 23.8, "mean_absolute_difference_in_changes_between_members_as_percent_of_their_mean_size": 18.3}, "r²SCAN+rVV10 against HSE06": {"on_each_member's_sign": {"agree": 5, "disagree": 0, "too_close_to_tell": 1}, "on_each_pair's_order": {"agree": 9, "disagree": 0, "too_close_to_tell": 6}, "mean_difference": 0.0583, "mean_absolute_difference_as_percent_of_the_mean_size": 19.3, "mean_absolute_difference_in_changes_between_members_as_percent_of_their_mean_size": 18.8}, "rev-vdW-DF2 against HSE06": {"on_each_member's_sign": {"agree": 3, "disagree": 0, "too_close_to_tell": 3}, "on_each_pair's_order": {"agree": 8, "disagree": 0, "too_close_to_tell": 7}, "mean_difference": 0.0767, "mean_absolute_difference_as_percent_of_the_mean_size": 25.4, "mean_absolute_difference_in_changes_between_members_as_percent_of_their_mean_size": 11.0}}}, {"quantity": "the (0/-1) level, in eV above the middle of each method's own gap", "methods_and_checks": ["Plane-wave DFT, of single defects or pairs in free-standing monolayers, in cells of 72 to 252 sites at Γ, with no spin–orbit coupling. Each charge's lowest shape and spin was searched for, and charged cells are corrected to a lone defect. HSE06, r²SCAN+rVV10 and rev-vdW-DF2 are relaxed on their own lattices. The screened hybrid, whose exact exchange follows the sheet's screening, is a single point on HSE06's structure. X_Y is X on a site of Y, v a vacancy, ad an adatom and i an interstitial. The levels missed their lab check, by about 15% of the gap against 12 that were measured on substrates, and ordered those no better than chance. HSE06's type of doping was right in 24 of 26 cases. No formation energy was checked against a measurement."], "members": [{"member": "Ru_Mo–H_ad in MoS₂", "note": "HSE06's gap is 2.22 eV.", "HSE06": 0.79, "screened hybrid": 0.85, "r²SCAN+rVV10": 0.8, "rev-vdW-DF2": 0.75}, {"member": "Ru_W–H_ad in WS₂", "note": "HSE06's gap is 2.36 eV.", "HSE06": 0.69, "screened hybrid": 0.74, "r²SCAN+rVV10": 0.73, "rev-vdW-DF2": 0.67}, {"member": "Ru_W–H_ad in WSe₂", "note": "HSE06's gap is 2.08 eV. At the charge 0 the same atoms were 0.1 eV lower as another defect, in HSE06, which isn't counted.", "HSE06": 0.5, "screened hybrid": 0.56, "r²SCAN+rVV10": 0.55, "rev-vdW-DF2": 0.5}, {"member": "Ru_Mo–H_ad in MoSe₂", "note": "HSE06's gap is 1.98 eV. At the charge 0 the same atoms were 0.1 eV lower as another defect, in HSE06, which isn't counted.", "HSE06": 0.59, "screened hybrid": 0.67, "r²SCAN+rVV10": 0.64, "rev-vdW-DF2": 0.57}, {"member": "Ru_Mo–H_ad in MoTe₂", "note": "HSE06's gap is 1.57 eV. At the charge 0 the same atoms were 0.9 eV lower as another defect, in HSE06, which isn't counted. At the charge -1 the same atoms were 0.3 eV lower as another defect, in r²SCAN+rVV10's rough search, which isn't counted.", "HSE06": 0.27, "screened hybrid": 0.4, "r²SCAN+rVV10": 0.4, "rev-vdW-DF2": 0.37}, {"member": "Ru_Pt–H_ad in PtSe₂", "note": "HSE06's gap is 1.98 eV. At the charge 0, r²SCAN+rVV10 has another shape or spin than HSE06, and rev-vdW-DF2 starts from that.", "HSE06": 0.01, "screened hybrid": 0.01, "r²SCAN+rVV10": 0.03, "rev-vdW-DF2": 0.08}], "agreement": {"margin": 0.1, "all methods": {"on_each_member's_sign": {"agree": 5, "disagree": 0, "too_close_to_tell": 1}, "on_each_pair's_order": {"agree": 12, "disagree": 0, "too_close_to_tell": 3}}, "screened hybrid against HSE06": {"on_each_member's_sign": {"agree": 5, "disagree": 0, "too_close_to_tell": 1}, "on_each_pair's_order": {"agree": 12, "disagree": 0, "too_close_to_tell": 3}, "mean_difference": 0.0633, "mean_absolute_difference_as_percent_of_the_mean_size": 13.3, "mean_absolute_difference_in_changes_between_members_as_percent_of_their_mean_size": 14.1}, "r²SCAN+rVV10 against HSE06": {"on_each_member's_sign": {"agree": 5, "disagree": 0, "too_close_to_tell": 1}, "on_each_pair's_order": {"agree": 12, "disagree": 0, "too_close_to_tell": 3}, "mean_difference": 0.05, "mean_absolute_difference_as_percent_of_the_mean_size": 10.5, "mean_absolute_difference_in_changes_between_members_as_percent_of_their_mean_size": 13.3}, "rev-vdW-DF2 against HSE06": {"on_each_member's_sign": {"agree": 5, "disagree": 0, "too_close_to_tell": 1}, "on_each_pair's_order": {"agree": 12, "disagree": 0, "too_close_to_tell": 3}, "mean_difference": 0.015, "mean_absolute_difference_as_percent_of_the_mean_size": 8.8, "mean_absolute_difference_in_changes_between_members_as_percent_of_their_mean_size": 18.9}}}]}